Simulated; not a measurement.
{"formula": "BaTeO3", "space_group": "P2_1/m", "property": "point defect", "of": {"defect": "interstitial Ba"}, "method": {"name": "r²SCAN supercell at one k-point, searched from several starting structures in PBEsol, relaxed in VASP, given its energies by single points in our DFT code, corrected for its size, and set against HSE06's band edges", "program": "VASP 6.6.1 for the supercells' structures, with our DFT code for their energies, our DFT code for the band edges and the permittivity, and pydefect 0.10.1 for the correction", "known_error": "This sort of defect wasn't checked systematically, but donors' levels deeper than 0.1 eV were 0.4 eV from measured ones on average, and anion vacancies' 0.6 eV; formation energies were 0.5 eV off for Schottky and Frenkel pairs, nearly all in halides, and a like calculation of neutral oxygen vacancies was 0.8 eV off. All those tests but the oxygen vacancies' had VASP's energies for the supercells, and not our DFT code's. The cells weren't relaxed again in our DFT code, which would usually change the energies only slightly."}, "notes": ["Charges from +2 to 0 were calculated, in a supercell of 60 atoms whose images lie 11.2 Å apart. There, at one mean-value k-point, away from Γ, VASP relaxed seven defect structures with PBEsol, and then, with r²SCAN, the best at each charge that the defect held. A relaxation stops, often at its first step in the second functional, once it is predicted to gain under 4 meV more in the first or 8 meV in the second, and that gain is counted. One that runs out of steps may have up to 50 meV left. The size correction (after Kumagai and Oba) uses a static permittivity of 8.9 to 19.6 by axis.", "Only its likeliest places were calculated, so a lower one may have been missed. Only the nearest neighbours are listed, so longer bonds may be left out. HSE06 often makes so wide a gap too narrow, by a few tenths of an eV or, in the widest, by over 2 eV, so levels may lie further from one edge or both than is given, and one just inside the true gap may be missed. The edges' error also passes into the formation energies of charged states, and of those with a shallow or localised carrier.", "The remaining notes are on the crystal's structure and ground state.", "The gap in r²SCAN is typically 20 to 30% too narrow, by our tests."], "caution": "Some of these results are doubtful; see the notes after them.", "structure": {"cell": {"a": 4.638, "b": 5.937, "c": 7.102, "beta": 106.33}, "sites": [["Ba", "2e", 0.1608, 0.25, 0.3107], ["Te", "2e", 0.4292, 0.25, 0.8505], ["O", "2e", 0.8453, 0.25, 0.8872], ["O", "4f", 0.3223, 0.0123, 0.672]], "relaxed_in": "r²SCAN", "starting_structure": "a measured one from the Crystallography Open Database"}, "values": {"host_band_gap_eV": 3.9, "stable_charges": [2, 1], "further_charges_may_be_stable": true, "transition_levels": [{"charges": "+2/+1", "above_valence_band_eV": null, "below_conduction_band_eV": null}], "formation_energy_with_fermi_level_at_valence_band_top_eV": {"+2": -1.41, "+1": null}, "formation_energy_with_fermi_level_in_mid_gap_eV": 2.49, "growth_for_these_energies": {"favours_the_defect": "most", "chemical_potentials_from_elements_at_0_K_eV": {"Ba": -4.12}, "in_equilibrium_with": ["solid Ba₃TeO₆ (structure by analogy)", "solid BaTe from the Materials Project"]}, "opposite_growth": {"chemical_potentials_from_elements_at_0_K_eV": {"Ba": -5.64}, "in_equilibrium_with": ["solid Ba₃Te₄O₁₁ from the Materials Project", "solid BaTeO₄ from the Materials Project"], "adds_to_formation_energy_eV": 1.52}, "unpaired_electrons": {"+2": 0, "+1": 1}}, "ground_state": {"method": "r²SCAN", "program": "our DFT code", "energy_above_hull_meV_per_atom": 0, "magnetic_order": "none"}, "notes_on_the_results": {"notes": ["Aligned by the mean electrostatic potential, HSE06's valence-band top lies 0.53 eV below r²SCAN's, and its conduction-band bottom 0.23 eV above r²SCAN's, whose gap is 3.13 eV with the supercell's settings. These values leave out spin–orbit coupling, which hardly changes the ground state's gap. Unless it is said below, a deep level stays put while those edges move, so its depth changes by that edge's shift.", "The formation energies and levels are from single points in our DFT code with r²SCAN, at the same k-point, on the structures that VASP relaxed: the perfect cell's and the defect's at charges of +2, +1 and 0, and also as the trapped electron distorts it. The elements' energies are our DFT code's too, as the chemical potentials are. The structures, the spins, the orbitals that decide which states count, the band masses and the relaxation that follows a capture are VASP's. So are r²SCAN's own gap and band edges above.", "It isn't known whether the defect can turn negative.", "At a charge of +2, it has 7 O at 2.47 to 2.82 Å. At a charge of +1 the defect has the localised electron. 25% of its orbital is on one Te, with 19% in all on two O and 8% on another Te nearby. The first Te's 4 bonds to O, of 1.88 to 2.46 Å, lengthen by between 0.01 and 0.11 Å.", "From its element at 0 K, whatever else that would form, it costs 4.12 eV less.", "The following capture's numbers are only for information, and aren't settled, since the energy of one of its two charges isn't. At a charge of +1 the defect can capture a hole from the valence-band top, which frees 2.70 eV. The atoms then move, by 3.3 amu^½ Å in mass-weighted distance, and give 0.75 eV to phonons, so the emission peaks at 1.95 eV. Of that relaxation, 0.26 eV is the correction for the cell's size, mostly for the ions' polarisation beyond it. The motion and its forces are only those within the cell. By the forces that set off that motion, the phonons' mean energy is 56 meV, and so the Huang–Rhys factor is 13. That makes the band 0.48 eV wide at half its height in the cold, and 0.54 eV at 300 K. The two states' parabolas cross 1.3 eV up, which is the classical barrier to capture without light. Any error in HSE06's gap passes into these energies.", "These further numbers aren't settled. A state at a charge of 0 isn't counted, since this method can't put a further, loosely held electron on the same footing as the trapped first one. If it is counted, then by r²SCAN's own states, at +2, +1 and 0, without the trapped one, (+1/0) lies 0.62 eV below the conduction-band bottom.", "At a charge of +1 the electron is loosely trapped. In our tests such ones came out up to 1.1 eV deeper than in HSE06, so that charge's energy and levels aren't settled. Whether a charge more negative than +1 is stable isn't known, since that turns on an energy that this method can't give.", "These numbers aren't settled, and are only for information. With the Fermi level at the valence-band top, the formation energy came out at 1.30 eV at a charge of +1 and 5.00 eV or less at 0. A bound isn't a run's energy, but that of the next charge with a weakly bound carrier added. A localised carrier's energy is from an orbital of the distorted cell without it, and moves with its band edge from r²SCAN to HSE06. Counted from the valence-band top, the runs put the level (+2/+1) at 2.70 eV.", "O₂ is taken as no richer than at 1000 K and 1 bar, and all else is at 0 K. With the Fermi level less than 0.70 eV above the valence-band top its energy is below zero, so it would form until it had pushed the Fermi level back."]}, "run_times": {"this_property": ["Our DFT code, r²SCAN single point, 6 runs: from 10 s (10 atoms, 48 k-points) to 54 s (61 atoms, 1 k-point, charged cell) on 4 vCPUs (Intel Xeon), summing to 3.1 min.", "Our DFT code, HSE06 single point with band energies (10 atoms, 36 k-points, bands at 4 k-points): 57 s on 16 vCPUs (AMD EPYC).", "Our DFT code, r²SCAN single point with band energies, 2 runs (10 atoms, 108 k-points): 12 s (bands at 4 k-points) and 15 s (bands at 16 k-points) on 4 vCPUs.", "Our DFT code, r²SCAN DFPT Γ-point phonons, permittivity and Born charges with their ground state (10 atoms, 48 k-points, further k-points of its own for the field's response): 4.5 min on 4 vCPUs (AMD EPYC 7R43).", "Our DFT code, r²SCAN DFPT Γ-point phonons with their ground state (10 atoms, 200 k-points): 18 s on 16 vCPUs (AMD EPYC 9R45).", "pydefect, finite-size charge corrections, 12 runs: 2 to 3 s each on 4 vCPUs, summing to 26 s.", "Its runs, timed or not, include those on the perfect crystal, and any on an element, but not those behind its hull of competing phases."]}}